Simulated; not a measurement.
{"formula": "Ti4AsPN2", "space_group": "P-6m2", "property": "orbital make-up of the electronic states", "method": {"name": "r²SCAN, with Löwdin's projections of the states", "program": "our DFT code", "known_error": "In our tests on 61 crystals, our DFT code and VASP agreed within 0.05 eV on a centre and 1 point on a share nine times in ten, but another choice of orbitals often changes a share by 10 to 60% of itself, and typically moves a centre by 0.1 eV, or by 0.3 for an early metal's d and 0.7 for a metal's p."}, "notes": ["Our DFT code projects the states on free atoms' orbitals, made orthogonal by Löwdin's method, and our own script averages over energy, so counts and shares are approximate.", "A shell's centre is the mean energy of the middle 80% of its filled states, over all its element's atoms, and its marks are the means around their 10% and 90% points. Its count includes its share of the bonds, so a formally empty shell has one too.", "What a shell has below the lowest energy that is counted, as in the 2s bands of N, O and F, is left out, so its count can be short.", "Energies are from the Fermi level, and states are counted down to −12 eV, or −17 for As 4s. A shell may have gaps between its marks, so its centre is a mean and needn't be a level. Weight in a distant band can pull a mark far out, and the centre too.", "Densities of states are of both spins, and are converged to about 5%, except beside narrow peaks and in dips. Those at the Fermi level are averaged over about 0.1 eV, so beside a steep edge they take in its tail.", "The rest of the states lies in shells that aren't named, such as most elements' outer s, or in no orbital, as between the atoms. Most metals' empty p shells aren't projected on, so their neighbours' counts and shares take in part of that weight."], "values": {"filled_shells": {"Ti 3d": {"electrons_per_atom": 2.8, "centre_eV": -2.88, "lower_mark_eV": -6.2, "upper_mark_eV": -0.5}, "As 4s": {"electrons_per_atom": 1.6, "centre_eV": -11.64, "lower_mark_eV": -13.1, "upper_mark_eV": -8.5}, "As 4p": {"electrons_per_atom": 3.7, "centre_eV": -3.65, "lower_mark_eV": -6.1, "upper_mark_eV": -1.0}, "P 3p": {"electrons_per_atom": 3.8, "centre_eV": -3.66, "lower_mark_eV": -6.0, "upper_mark_eV": -1.3}, "N 2p": {"electrons_per_atom": 4.2, "centre_eV": -5.34, "lower_mark_eV": -6.5, "upper_mark_eV": -4.0}}, "states_at_the_fermi_level_per_eV_per_atom": 0.26, "mean_states_per_eV_per_atom_in_ranges_from_the_fermi_level": {"−1.5 to 0 eV": 0.46, "−0.3 to 0 eV": 0.31, "0 to 0.3 eV": 0.27, "0 to 1.5 eV": 0.51}, "shares_at_the_fermi_level_percent": {"Ti 3d": 89, "As 4p": 3, "N 2p": 3, "P 3p": 2, "the rest": 3}, "states_at_the_fermi_level_per_eV_per_atom_of_its_element": {"Ti 3d": 0.46, "As 4s": 0.007, "As 4p": 0.06, "P 3p": 0.047, "N 2p": 0.026}}, "structure": {"cell": {"a": 3.174, "c": 11.442}, "sites": [["Ti", "2g", 0, 0, 0.352], ["Ti", "2h", "1/3", "2/3", 0.1597], ["As", "1a", 0, 0, 0], ["P", "1d", "1/3", "2/3", 0.5], ["N", "2i", "2/3", "1/3", 0.2543]], "relaxed_in": "r²SCAN", "starting_structure": "a calculated one from the Open Quantum Materials Database"}, "ground_state": {"method": "r²SCAN", "program": "our DFT code", "energy_above_hull_meV_per_atom": 90, "magnetic_order": "none"}, "notes_on_the_results": {"notes": ["Within 1.5 eV of the Fermi level the density of states, per eV and atom and averaged over about 0.1 eV, is highest (1.06) at the upper end of that range. Within 1.5 eV of the Fermi level it is lowest (0.24) at +0.05 eV."]}, "run_times": {"this_property": ["Our DFT code, r²SCAN single point with density of states (8 atoms, 507 k-points, 3,456-point k-mesh for the density of states): 50 s on 4 vCPUs (AMD EPYC)."]}}